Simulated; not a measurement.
{"title": "On ScF₃(100) at its sixfold site, one Sc atom takes 1 NMe₂ in exchange for the surface's halide", "sort": "ligand exchange", "process": "A model of a step in thermal atomic layer etching. Materials and reagents are varied systematically, so this pair needn't be a known or workable etch.", "surface": "ScF₃(100) at its sixfold site. The reacting atom is one of the top Sc atoms, chosen for its bonds to F. It starts with 6 F as neighbours, of which 1 F is terminal.", "notation": "Each energy is that of its equation's right side less the left, so it's negative where energy is released. What isn't in square brackets is a gas. NMe₂ is dimethylamide.", "series": [{"series": "On fluorides and fluorinated surfaces, a metal atom takes 1 NMe₂ in exchange for the surface's halide", "what_changes": "the surface", "here": "ScF₃(100) at its sixfold site"}, {"series": "On ScF₃(100) at its sixfold site, one Sc atom takes 1 of an anionic ligand in exchange for the surface's halide", "what_changes": "the ligand", "here": "NMe₂"}, {"series": "On ScF₃(100) at its sixfold site, one Sc atom takes one NMe₂ after another", "what_changes": "their number", "here": 1}], "method": {"slab": "The slab was cut from the crystal, at r²SCAN+rVV10's lattice, as a stoichiometric and nonpolar one whose ending the learned potential PET-MAD chose. Both its sides were relaxed in r²SCAN+rVV10 before its lowest atoms were held. For this record DFT relaxed all but the 35 held atoms of the slab's 120 (Sc₃₀F₉₀), in a periodic cell of 12.72 by 12.72 Å at 90° (1.62 nm²) that is 32.5 Å high.", "dft": "Plane-wave PAW DFT in our DFT code, with a cutoff of 570 eV (around which the plane waves fade out), the Γ point alone, Gaussian smearing of 0.02 eV and a dipole correction. Each gas is one molecule in a box, at the same cutoff. Structures were converged on r²SCAN+rVV10's own forces, to 0.03 eV/Å unless a doubt says otherwise, by our optimiser, in which a learned potential only chooses the next point. Each energy is then a single point with a search for lower electronic states, magnetic ones included. The values in HSE06-D3(BJ), rev-vdW-DF2, RPBE and ωB97M-V are such single points on r²SCAN+rVV10's structures, and not those methods' own minima or saddles. RPBE has no dispersion term, so can put a state that dispersion binds, as it does a large adsorbed molecule, far too high.", "search": "Each changed surface was searched with the potential PET-MAD-S 1.6, learned from r²SCAN without spin, with D3(BJ) added, in 144 to 672 relaxations from random starts, short hot dynamics, ligands placed anew and hops of anions. Only forms in which every ligand is whole and bonded to the reacting atom, and no other metal atom has moved by over 1.6 Å, were counted. Those counts include a deeper search, from new starts and with more moves of anions, for the surface without its Sc atom and 3 F. The vacancy was also searched without the limit on moves, which gained 0.1 eV at most. Molecules' shapes and spins were searched with the learned potential OrbMol-v2. DFT relaxed the lowest one or few of each, and its own lowest is given. A lower form may exist.", "crystal": "The bulk crystal is ScF₃ in the space group Pm-3m, relaxed in r²SCAN+rVV10, with a 5×5×5 mesh of k-points."}, "known_errors": ["This sort missed our check against the temperatures at which chlorosilanes and TiCl₄ begin to etch fluoride powders, which tests only an order. Over 17 cases, the energy of an atom's whole removal from one flat face in r²SCAN+rVV10 put 28 of 38 like pairs (74%) in the measured order, where the mark was 75% and chance gives 50%. Those cases rest on seven slabs, and no other ligand or sort of surface was tested.", "A search with twice the effort and another seed led DFT to a form of one of the changed surfaces over 0.1 eV lower in 11 of 46 repeated cases (by up to 1.33 eV). Those repeats were made without any deeper search. On halides, slabs with 1.5 to 2.1 times the atoms changed 12 cases' energies by 0.076 eV on average (2.1% of their mean size), and by at most 0.22. VASP, on the same structures and where it found the same total moments, changed 26 cases' energies by 0.035 eV on average (1.3% of their mean size), and by at most 0.18. A finer k-mesh changed 24 cases' energies by 0.007 eV on average (0.2% of their mean size), and by at most 0.08.", "With two or more ligands on the atom, one search alone can miss a far lower form. ", "Molecules and crystals passed our check of the changes between like cases, against measured or tabulated enthalpies, which include the vibrations that these energies lack. r²SCAN+rVV10's mean errors, with their shares of the enthalpies' mean size, were 0.17 eV (5%) for 19 sublimations of halides, 0.10 eV (9%) for 13 gaseous dimers and adducts, 0.31 eV (33%) for 9 gas reactions that each exchange two to four F for Cl (half of it from InF₃ alone) and 0.33 eV (35%) for 4 reactions that form gaseous acetylacetonates. In the first two groups its values mostly lie above the enthalpies. On r²SCAN+rVV10's structures the four shares were 4, 8, 50 and 52% in HSE06-D3(BJ); 11, 10, 39 and 46% in rev-vdW-DF2; 43, 42, 41 and 53% in RPBE; 4, 5, 35 and 24% in ωB97M-V.", "Energies are electronic ones, extrapolated to no smearing, with no zero-point, thermal or entropy terms and no spin–orbit coupling. They hold for this slab and coverage, and the slab's size wasn't varied for this case.", "These are differences between minima. No barrier was calculated, nor any decomposition of the ligands, and each gas is the one written molecule, though some would condense or form larger ones."], "doubts": ["Some of these results are doubtful; see the notes after them."], "values": [{"quantity": "energy to take up the last ligand from its acid", "definition": "[the starting surface] + HNMe₂ → [the surface with 1 NMe₂ on its Sc atom and 1 F fewer] + HF", "eV": {"r²SCAN+rVV10": 1.1, "HSE06-D3(BJ)": 1.16, "rev-vdW-DF2": 1.16, "RPBE": 1.74, "ωB97M-V": 1.04}, "agreement": "The 4 methods with dispersion agree on the sign, and span 0.12 eV, or 11% of r²SCAN+rVV10's value. RPBE, without dispersion, has the same sign as r²SCAN+rVV10."}, {"quantity": "energy for the atom to leave with its ligands", "definition": "[the surface with 1 NMe₂ on its Sc atom and 1 F fewer] → [the surface without its Sc atom and 3 F] + ScF₂(NMe₂)", "eV": {"r²SCAN+rVV10": 4.68, "HSE06-D3(BJ)": 5.08, "rev-vdW-DF2": 4.35, "RPBE": 3.68, "ωB97M-V": 4.79}, "agreement": "The 4 methods with dispersion agree on the sign, and span 0.73 eV, or 16% of r²SCAN+rVV10's value. RPBE, without dispersion, has the same sign as r²SCAN+rVV10."}, {"quantity": "energy for the atom to leave as its plain halide", "definition": "[the starting surface] → [the surface without its Sc atom and 3 F] + ScF₃", "eV": {"r²SCAN+rVV10": 4.58, "HSE06-D3(BJ)": 5.08, "rev-vdW-DF2": 4.35, "RPBE": 4.2, "ωB97M-V": 4.59}, "agreement": "The 4 methods with dispersion agree on the sign, and span 0.73 eV, or 16% of r²SCAN+rVV10's value. RPBE, without dispersion, has the same sign as r²SCAN+rVV10."}, {"quantity": "energy of the whole removal from this site", "definition": "[the starting surface] + HNMe₂ → [the surface without its Sc atom and 3 F] + ScF₂(NMe₂) + HF", "eV": {"r²SCAN+rVV10": 5.79, "HSE06-D3(BJ)": 6.24, "rev-vdW-DF2": 5.5, "RPBE": 5.42, "ωB97M-V": 5.83}, "agreement": "The 4 methods with dispersion agree on the sign, and span 0.74 eV, or 13% of r²SCAN+rVV10's value. RPBE, without dispersion, has the same sign as r²SCAN+rVV10."}, {"quantity": "energy of the whole removal from the bulk crystal", "definition": "[one Sc atom's share of the bulk crystal] + HNMe₂ → ScF₂(NMe₂) + HF", "eV": {"r²SCAN+rVV10": 4.98, "HSE06-D3(BJ)": 4.86, "rev-vdW-DF2": 4.43, "RPBE": 3.71, "ωB97M-V": 5.03}, "agreement": "The 4 methods with dispersion agree on the sign, and span 0.60 eV, or 12% of r²SCAN+rVV10's value. RPBE, without dispersion, has the same sign as r²SCAN+rVV10."}, {"quantity": "energy to take up the last ligand from another reagent", "definition": "[the starting surface] + Ga(NMe₂)₃ → [the surface with 1 NMe₂ on its Sc atom and 1 F fewer] + GaF(NMe₂)₂", "eV": {"r²SCAN+rVV10": 0.37, "HSE06-D3(BJ)": 0.47, "rev-vdW-DF2": 0.46, "RPBE": 0.83, "ωB97M-V": 0.35}, "agreement": "The 4 methods with dispersion agree on the sign, and span 0.12 eV, or 32% of r²SCAN+rVV10's value. RPBE, without dispersion, has the same sign as r²SCAN+rVV10."}, {"quantity": "energy of the whole removal from this site by that reagent", "definition": "[the starting surface] + Ga(NMe₂)₃ → [the surface without its Sc atom and 3 F] + ScF₂(NMe₂) + GaF(NMe₂)₂", "eV": {"r²SCAN+rVV10": 5.05, "HSE06-D3(BJ)": 5.56, "rev-vdW-DF2": 4.81, "RPBE": 4.51, "ωB97M-V": 5.14}, "agreement": "The 4 methods with dispersion agree on the sign, and span 0.75 eV, or 15% of r²SCAN+rVV10's value. RPBE, without dispersion, has the same sign as r²SCAN+rVV10."}], "states": {"about": "All of these are r²SCAN+rVV10's, unless a key names another method. An atom's number is its place in the cell, and a bonded neighbour is any atom within about 1.3 times the sum of the covalent radii. A slab's gap and edges are those of the whole thin slab at its k-points, surface states and underside included, so they aren't the material's own. Where a molecule has no bound empty level, its LUMO is a state of its box. The dipole is the whole cell's, and is positive where its positive end is on top. Numbers differ from state to state. Positions are those of the reacting atom, its ligands and their bonded neighbours, or of the atoms around a vacancy, with the vacuum along +z.", "each": [{"state": "the starting surface", "formula": "Sc₃₀F₉₀", "bonded_neighbours_Å": {"Sc30": "F115 1.83, F93 2.07, F106 2.07, F110 2.07, F92 2.07, F90 2.15"}, "bonds_that_tie_it_to_the_surface_Å": {"Sc30": [2.07, 2.07, 2.07, 2.07, 2.15]}, "bader_charges_e": {"Sc30": 2.25}, "gap_eV": {"r²SCAN+rVV10": 5.96, "HSE06-D3(BJ)": 7.66}, "band_edges_from_the_vacuum_eV": {"r²SCAN+rVV10": {"highest_filled": -10.08, "lowest_empty": -4.12}, "HSE06-D3(BJ)": {"highest_filled": -11.18, "lowest_empty": -3.52}}, "dipole_e_Å": 0.01, "positions_Å": "Sc30 0.02 -0.01 16.37; F90 0.09 -0.13 14.22; F92 -1.93 0.63 16.08; F93 -0.62 -1.97 16.28; F106 1.97 -0.67 16.30; F110 0.68 1.93 16.11; F115 -0.08 0.12 18.19"}, {"state": "the surface with 1 NMe₂ on its Sc atom and 1 F fewer", "formula": "Sc₃₀C₂H₆NF₈₉", "other_starts_relaxed_by_dft_lie_higher_by_eV": [0.16, 0.16, 0.24], "bonded_neighbours_Å": {"Sc30": "F110 2.01, F106 2.04, F92 2.05, F90 2.07, F93 2.18, N120 2.23"}, "bonds_that_tie_it_to_the_surface_Å": {"Sc30": [2.01, 2.04, 2.05, 2.07, 2.18]}, "ligands'_bonds_to_metal_atoms_Å": ["NMe₂: N120–Sc29 2.31, N120–Sc30 2.23"], "rise_from_its_starting_place_Å": -0.29, "bader_charges_e": {"Sc30": 2.23, "N120": -1.26, "sum over the ligands": -0.58}, "gap_eV": {"r²SCAN+rVV10": 3.27, "HSE06-D3(BJ)": 4.6}, "band_edges_from_the_vacuum_eV": {"r²SCAN+rVV10": {"highest_filled": -6.72, "lowest_empty": -3.45}, "HSE06-D3(BJ)": {"highest_filled": -7.43, "lowest_empty": -2.82}}, "dipole_e_Å": 0.61, "positions_Å": "Sc29 1.15 3.52 15.92; Sc30 0.08 0.25 16.08; F90 -0.02 -0.51 14.15; F92 -1.91 0.70 16.20; F93 -0.61 -1.78 16.46; F106 1.92 -0.61 16.28; F110 0.50 1.82 14.91; N120 0.63 1.89 17.47; C121 -0.48 2.33 18.34; C122 1.78 1.59 18.36; H123 -1.36 2.58 17.75; H124 -0.21 3.22 18.91; H125 -0.75 1.55 19.07; H126 2.63 1.24 17.79; H127 1.51 0.82 19.10; H128 2.10 2.48 18.92"}, {"state": "HNMe₂", "formula": "C₂H₇N", "bonded_neighbours_Å": {"H1": "N2 1.01"}, "bader_charges_e": {"H1": 0.34, "N2": -1.03}}, {"state": "HF", "formula": "HF", "bonded_neighbours_Å": {"H1": "F2 0.92"}, "bader_charges_e": {"H1": 0.72, "F2": -0.72}}, {"state": "the surface without its Sc atom and 3 F", "formula": "Sc₂₉F₈₇", "other_starts_relaxed_by_dft_lie_higher_by_eV": [0.13, 0.51, 0.78], "bonded_neighbours_Å": {"F88": "Sc20 1.85", "F90": "Sc23 2.02, Sc24 2.17", "F111": "Sc27 1.95, Sc17 2.05", "Sc27": "F111 1.95, F102 2.03, F103 2.04, F97 2.08, F108 2.09, F96 2.12", "Sc21": "F63 1.96, F104 2.03, F92 2.07, F105 2.10, F107 2.10, F91 2.10", "Sc28": "F110 1.83, F106 2.11, F83 2.11, F103 2.11, F99 2.13, F104 2.16", "Sc24": "F72 1.96, F108 2.04, F98 2.06, F91 2.09, F97 2.09, F90 2.17", "Sc17": "F51 1.96, F81 2.00, F82 2.02, F80 2.03, F73 2.05, F111 2.05"}, "gap_eV": {"r²SCAN+rVV10": 5.52, "HSE06-D3(BJ)": 7.12}, "dipole_e_Å": 1.14, "positions_Å": "Sc17 3.83 -1.26 11.92; Sc21 11.31 -4.97 15.66; Sc24 7.96 -2.74 15.91; Sc27 4.99 -1.30 15.62; Sc28 2.59 -4.58 16.35; F88 0.06 -0.02 14.17; F90 8.70 -0.74 16.27; F111 3.99 -1.08 13.96"}, {"state": "ScF₂(NMe₂)", "formula": "ScC₂H₆NF₂", "bonded_neighbours_Å": {"Sc1": "F2 1.86, F3 1.86, N4 1.97"}, "bader_charges_e": {"Sc1": 2.05, "F2": -0.74, "F3": -0.74, "N4": -1.27}, "homo_lumo_gap_eV": {"r²SCAN+rVV10": 3.17, "HSE06-D3(BJ)": 3.93}, "positions_Å": "Sc1 9.30 9.29 8.99; F2 8.74 10.01 10.61; F3 10.72 9.92 7.96; N4 8.31 7.73 8.30; C5 8.62 7.06 7.06; C6 7.19 7.12 8.98; H7 7.77 7.08 6.36; H8 8.88 6.00 7.22; H9 9.47 7.53 6.56; H10 6.28 7.15 8.37; H11 6.97 7.64 9.92; H12 7.39 6.07 9.22"}, {"state": "ScF₃", "formula": "ScF₃", "bonded_neighbours_Å": {"Sc1": "F3 1.84, F4 1.84, F2 1.84"}, "bader_charges_e": {"Sc1": 2.16, "F4": -0.72}}, {"state": "Ga(NMe₂)₃", "formula": "GaC₆H₁₈N₃", "bonded_neighbours_Å": {"Ga1": "N11 1.81, N20 1.81, N2 1.81"}, "bader_charges_e": {"Ga1": 1.65, "N20": -1.27}}, {"state": "GaF(NMe₂)₂", "formula": "GaC₄H₁₂N₂F", "bonded_neighbours_Å": {"Ga1": "F2 1.76, N3 1.79, N12 1.79"}, "bader_charges_e": {"Ga1": 1.75, "F2": -0.75, "N12": -1.28}}]}, "notes_on_the_results": {"doubts": ["In the surface without its Sc atom and 3 F, 3 atoms that lay over 6 Å from the site have moved by over 0.9 Å, so its energy includes a wider rearrangement, and may depend on the cell.", "Against the bulk crystal the vacancy costs 0.81 eV in r²SCAN+rVV10 but 1.38 in HSE06-D3(BJ), so its form may be peculiar to the former."]}, "run_times": ["r²SCAN+rVV10 relaxation in our DFT code, with the learned potential PET-MAD choosing the steps, 15 runs (116 to 128 atoms): 50 to 176 s each on 16 vCPUs (AMD EPYC, Intel Xeon).", "r²SCAN+rVV10 single point in our DFT code, with a search for lower electronic states, 15 runs (116 to 128 atoms): 88 to 534 s each on 16 vCPUs (AMD EPYC, Intel Xeon).", "search for low forms with the learned potential PET-MAD and D3(BJ), 5 runs (116 to 128 atoms): 1,585 to 8,216 s each on 16 vCPUs (AMD EPYC, Intel Xeon).", "search for low forms with the learned potential PET-MAD and D3(BJ) (120 atoms): 2,358 s on 32 vCPUs (AMD EPYC).", "rev-vdW-DF2 single point in our DFT code, with a search for lower electronic states, 4 runs (116 to 128 atoms): 53 to 129 s each on 16 vCPUs (AMD EPYC, Intel Xeon 6975P-C).", "RPBE single point in our DFT code, with a search for lower electronic states, 4 runs (116 to 128 atoms): 38 to 118 s each on 16 vCPUs (AMD EPYC, Intel Xeon, Intel Xeon 6975P-C).", "HSE06-D3(BJ) single point in our DFT code, with a search for lower electronic states, 2 runs (120 to 128 atoms): 24 to 30 s each on one H100.", "ωB97M-V single point in our DFT code, with a search for lower electronic states, 2 runs (116 to 120 atoms): 48 to 54 s each on one H200.", "ωB97M-V single point in our DFT code, with a search for lower electronic states (128 atoms): 68 s on one H100.", "search for a molecule's low forms with the learned potential OrbMol-v2, 6 runs (2 to 28 atoms): 13 to 105 s each on 8 vCPUs (AMD EPYC, Intel Xeon).", "r²SCAN+rVV10 relaxation of a molecule in our DFT code, with the learned potential OrbMol-v2 choosing the steps, 6 runs (2 to 28 atoms): 12 to 39 s each on 16 vCPUs (AMD EPYC).", "r²SCAN+rVV10 single point of a molecule in our DFT code, with a search for lower electronic states, 4 runs (2 to 12 atoms): 32 to 116 s each on 8 vCPUs (AMD EPYC, Intel Xeon).", "rev-vdW-DF2 single point of a molecule in our DFT code, with a search for lower electronic states, 4 runs (2 to 12 atoms): 18 to 61 s each on 8 vCPUs (AMD EPYC, Intel Xeon).", "RPBE single point of a molecule in our DFT code, with a search for lower electronic states, 4 runs (2 to 12 atoms): 9 to 21 s each on 8 vCPUs (AMD EPYC, AMD EPYC 9755).", "HSE06-D3(BJ) single point of a molecule in our DFT code, with a search for lower electronic states, 3 runs (2 to 10 atoms): 19 to 29 s each on 8 vCPUs (AMD EPYC).", "ωB97M-V single point of a molecule in our DFT code, with a search for lower electronic states, 3 runs (2 to 10 atoms): 60 to 83 s each on 8 vCPUs (AMD EPYC).", "HSE06-D3(BJ) single point in our DFT code, with a search for lower electronic states (116 atoms): 19 s on one H200.", "HSE06-D3(BJ) single point of a molecule in our DFT code, with a search for lower electronic states (12 atoms): 10 s on one H100.", "ωB97M-V single point of a molecule in our DFT code, with a search for lower electronic states (12 atoms): 18 s on one H100.", "HSE06-D3(BJ) single point in our DFT code, with a search for lower electronic states (116 atoms): 559 s on 16 vCPUs (Intel Xeon).", "ωB97M-V single point in our DFT code, with a search for lower electronic states (116 atoms): 2,511 s on 16 vCPUs (Intel Xeon).", "r²SCAN+rVV10 single point of a molecule in our DFT code, with a search for lower electronic states, 2 runs (20 to 28 atoms): 36 to 44 s each on 16 vCPUs (AMD EPYC).", "rev-vdW-DF2 single point of a molecule in our DFT code, with a search for lower electronic states, 2 runs (20 to 28 atoms): 24 s each on 16 vCPUs (AMD EPYC).", "RPBE single point of a molecule in our DFT code, with a search for lower electronic states, 2 runs (20 to 28 atoms): 15 to 16 s each on 16 vCPUs (AMD EPYC).", "HSE06-D3(BJ) single point of a molecule in our DFT code, with a search for lower electronic states, 2 runs (20 to 28 atoms): 13 to 15 s each on one H200.", "ωB97M-V single point of a molecule in our DFT code, with a search for lower electronic states, 2 runs (20 to 28 atoms): 17 to 29 s each on one H200.", "r²SCAN+rVV10 single point of the bulk crystal in our DFT code, with a search for lower electronic states (4 atoms): 5 s on 16 vCPUs (AMD EPYC).", "rev-vdW-DF2 single point of the bulk crystal in our DFT code, with a search for lower electronic states (4 atoms): 4 s on 16 vCPUs (AMD EPYC).", "RPBE single point of the bulk crystal in our DFT code, with a search for lower electronic states (4 atoms): 5 s on 16 vCPUs (AMD EPYC).", "HSE06-D3(BJ) single point of the bulk crystal in our DFT code, with a search for lower electronic states (4 atoms): 13 s on one H200.", "ωB97M-V single point of the bulk crystal in our DFT code, with a search for lower electronic states (4 atoms): 16 s on one H200."]}